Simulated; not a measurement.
{"formula": "SnOF2", "space_group": "P2_1", "property": "effective masses", "method": {"name": "r²SCAN without spin–orbit coupling or phonons, as the bare bands' conductivity masses, averaged over each edge's carriers at 300 K", "program": "The DFT code and BoltzTraP2 26.3.1", "known_error": "We have no test on bands as narrow as its holes', whose masses depend strongly on the functional, and whose real carriers often hop as small polarons, while in our tests the electrons' masses of 12 semiconductors were 8% off HSE06's."}, "notes": ["A carrier's mass is the harmonic mean over directions.", "The distance to the next band is the least at one k-point, among the states within 0.1 eV of the edge.", "Coordinates of k are in the reciprocal axes of the conventional cell.", "The remaining notes are on the crystal's structure and ground state.", "The gap of an oxide of Zn, Cd, In or tetravalent Sn in r²SCAN is often half the real one."], "structure": {"cell": {"a": 4.975, "b": 7.377, "c": 5.576, "beta": 101.3}, "sites": [["Sn", "2a", -0.0046, 0, 0.1776], ["Sn", "2a", 0.4702, 0.2118, 0.5755], ["O", "2a", 0.2015, 0.282, 0.7665], ["O", "2a", 0.3336, 0.9536, 0.4592], ["F", "2a", 0.2017, 0.2485, 0.2446], ["F", "2a", 0.2265, 0.6347, 0.6085], ["F", "2a", 0.2335, 0.9333, 0.9603], ["F", "2a", 0.2707, 0.6013, 0.1252]], "relaxed_in": "r²SCAN", "starting_structure": "a calculated one from the Open Quantum Materials Database"}, "values": {"electron_mass_mₑ": 0.36, "electron_masses_by_direction_mₑ": {"along b": 0.33, "across that direction": 0.38}, "electron_density_of_states_mass_mₑ": 0.36, "effective_density_of_conduction_states_at_300_K_per_cm3": 5.4e+18, "conduction_bottom_at": "Γ", "distance_to_the_next_conduction_band_eV": 2.98, "hole_mass_mₑ": 6.5, "hole_masses_by_direction_mₑ": {"at 4° from c": 2.7, "at 4° from the normal to the bc plane": 18, "along b": 29}, "hole_density_of_states_mass_mₑ": 9.2, "effective_density_of_valence_states_at_300_K_per_cm3": 7e+20, "valence_top_at": "zone-boundary point k = (0.5, 0, 0)", "distance_to_the_next_valence_band_eV": 0.0}, "ground_state": {"method": "r²SCAN", "program": "dft", "energy_above_hull_meV_per_atom": 111, "magnetic_order": "none"}, "run_times": {"this_property": ["r²SCAN single point with band energies, 6 runs (16 atoms, 48 k-points): from 10 s (bands at 78 k-points) to 19 s (bands at 320 k-points) on 16 vCPUs (AMD EPYC), summing to 83 s.", "BoltzTraP2, band interpolation and Boltzmann transport (16 atoms, 6 bands, 516 irreducible k-points): 27 s on 4 vCPUs (AMD EPYC).", "Together these used 24 vCPU-minutes."]}}